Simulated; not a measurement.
{"material": "amorphous SiO₂/largely crystalline HfO₂ with an oxide layer of 75% Li and 25% Ta", "family": "dipole layers between amorphous silica and largely crystalline hafnia", "design": {"dopant": "Ta", "codopant": "Li", "share": 75}, "added_cations_1e14_per_cm2": {"Li": 5.44, "Ta": 1.81}, "method": "Learned potentials made this structure. NEP89 quenched the two films, and PET-MAD relaxed them, and then, with every mass set to 25 u, melted the middle of the stack at 5000 K, held it at 3200 K for 4.5 ps, cooled it to 1400 K in 9 ps and then to 100 K, and relaxed it. r²SCAN at 500 eV (PAW, Γ point, dipole correction) then relaxed it for up to 12 steps, towards 0.12 eV/Å. Atoms tagged 0 stayed where the potentials put them, and those tagged 2 moved as one body. The undoped stacks' and crystalline oxides' values were calculated beforehand in the DFT code, with the same PAW files. A threshold shift is the vacuum step of a blank, which is the same stack with a layer of HfO₂, less this stack's.", "check_against_measurements": "This method missed its check: for six elements, differences between mean shifts were 0.32 V off, where 0.25 was allowed and predicting no change gives 0.44. That supports a large change's direction, and not its size. The other quantities are unchecked. No measured shift was compared for Li.", "limits": "There is no silicon channel, gate metal or fixed charge, and the layer was put at the interface by hand. The potentials have no explicit long-range electrostatics. PET-MAD's energies favour large dipoles more than r²SCAN's do, so it probably exaggerates differences between layers. The slab's free faces can set its gap. The melt's height is fixed by an assumed volume for each oxide, which the added thickness mostly repeats.", "note": "This is one small glass. Its step scatters from glass to glass by 0.6 to 1.2 V, depending on the layer, so only the mean of many is a prediction. A state's shares are as the DFT code divides it among the atoms, and another division would give other shares.", "zero_of_the_shifts": "The blank only adds HfO₂ to HfO₂, which should shift nothing, yet its vacuum step lies 0.26 ± 0.05 V from that of the stack with no layer, for an unknown cause. So the zero of these shifts is unsure by about that much, and those from the blank were mostly more negative than the measured ones.", "threshold_shift_of_all_cells_V": {"mean": -0.899, "standard_error": 0.077, "cells": 127, "mean_from_the_stack_with_no_layer": -0.644}, "r2SCAN": {"vacuum_step_hafnia_less_silica_eV": -0.89, "slab_gap_eV": 3.364, "highest_filled_state_shares": {"O": 0.94, "Si": 0.05, "Hf": 0.0, "Li": 0.01, "Ta": 0.0}, "lowest_empty_state_shares": {"O": 0.37, "Si": 0.01, "Hf": 0.09, "Li": 0.01, "Ta": 0.52}, "threshold_shift_V": -0.479, "largest_force_left_eV_per_angstrom": 0.602, "dopants": {"Li": {"effective_coordination_number": 2.67, "oxygen_bond_angstrom": 1.947, "share_of_its_oxygens_on_Si": 0.65, "share_of_its_oxygens_on_Hf": 0.59}, "Ta": {"effective_coordination_number": 4.25, "oxygen_bond_angstrom": 1.893, "share_of_its_oxygens_on_Si": 0.44, "share_of_its_oxygens_on_Hf": 0.67}}, "Si_O_Si_bridges": 42, "oxygens_on_one_Si": 12, "O_O_bonds": 0}, "structure_from_the_learned_potentials": {"cell_angstrom": [10.5, 10.5, 28.0], "elements": "O O Si O O O O Si Si O O Si O O O Si O O Si Si Si O O Si O O O Si O O Si Si O O O O O Si Si O O O Si Si O O Si O O Si O O O O O O O O O Si O Si Si O O O O Si Si O O Si Hf O O O Hf Hf O O O Hf O Hf O Hf Hf O O Hf Hf O O O O Hf O O O O Hf Hf O Hf Hf O O O O O O O O O Hf Hf Hf Hf O O O O O Hf O O Hf O O O O Hf O O O Hf Hf O O O Hf O O O Li O Li O O O Li Ta Li O O O O Li Ta Li", "tags": "1000101110101100011011011111001100111011010100010001010111100101000010001122121211112122222221222112121221121122111212221221111111121222112212211111111111111111", "positions_angstrom": [[9.582, 2.476, 11.603], [0.514, 7.755, 7.975], [7.578, 5.099, 6.013], [5.448, 2.96, 7.368], [9.85, 0.008, 12.133], [6.96, 9.418, 5.796], [7.998, 6.018, 11.608], [7.987, 2.354, 11.319], [2.626, 0.555, 9.47], [1.35, 4.02, 5.429], [0.041, 1.104, 17.209], [0.034, 3.964, 6.413], [1.264, 1.23, 9.778], [7.344, 6.897, 14.287], [3.249, 5.728, 5.659], [6.077, 6.374, 8.267], [7.47, 6.648, 5.44], [7.431, 3.717, 10.651], [10.417, 1.492, 12.603], [3.808, 7.034, 6.423], [6.763, 5.143, 11.022], [7.298, 1.909, 12.755], [5.039, 7.69, 5.595], [4.144, 3.962, 11.282], [9.598, 6.334, 9.448], [7.548, 1.172, 10.367], [5.126, 8.237, 13.841], [8.316, 5.66, 14.558], [6.71, 7.757, 7.7], [0.316, 5.029, 7.605], [7.936, 0.193, 9.157], [3.069, 1.188, 12.246], [4.504, 6.445, 7.797], [2.979, 3.756, 7.5], [9.912, 8.654, 13.982], [3.286, 0.126, 11.006], [8.107, 5.027, 16.017], [4.164, 3.02, 8.324], [9.462, 6.43, 11.088], [9.734, 7.954, 11.532], [4.05, 3.232, 5.176], [1.763, 6.212, 9.692], [5.555, 2.891, 5.761], [9.2, 9.062, 12.612], [9.461, 0.794, 8.607], [3.743, 1.508, 8.733], [9.966, 0.881, 7.078], [8.31, 9.247, 9.594], [0.534, 10.145, 6.765], [2.902, 4.169, 5.909], [2.411, 9.718, 8.505], [6.233, 6.12, 9.828], [6.595, 4.036, 5.249], [7.664, 4.42, 13.66], [0.008, 2.388, 6.801], [3.634, 0.489, 13.627], [7.58, 9.057, 12.785], [2.791, 4.769, 11.589], [1.997, 7.158, 12.38], [0.559, 6.25, 8.616], [9.084, 4.483, 5.848], [6.699, 8.371, 14.021], [1.488, 8.949, 7.419], [4.445, 3.845, 9.692], [8.576, 0.774, 6.268], [6.12, 1.372, 5.586], [6.996, 5.216, 7.549], [7.029, 0.372, 6.522], [1.742, 5.949, 11.333], [2.605, 8.134, 6.533], [6.599, 0.377, 8.147], [6.583, 7.89, 6.076], [2.077, 5.277, 17.042], [2.989, 8.978, 19.15], [6.588, 5.507, 22.815], [1.669, 0.259, 21.009], [4.471, 3.719, 18.736], [2.78, 9.006, 21.291], [8.503, 5.586, 19.046], [9.445, 3.758, 20.811], [5.32, 2.56, 14.822], [0.944, 7.136, 14.145], [8.015, 0.132, 17.326], [6.93, 1.897, 17.62], [4.145, 2.009, 22.78], [1.903, 8.721, 17.315], [0.193, 0.256, 22.397], [4.199, 0.26, 20.815], [9.394, 2.009, 22.771], [2.782, 2.009, 21.3], [8.03, 5.507, 21.288], [9.392, 5.512, 22.767], [6.589, 9.002, 22.816], [8.434, 2.035, 19.056], [1.336, 2.007, 22.824], [5.444, 0.254, 22.4], [4.196, 3.756, 20.816], [0.22, 9.171, 18.396], [3.968, 2.515, 11.97], [6.915, 3.755, 21.009], [4.441, 7.207, 18.718], [5.443, 7.254, 22.394], [9.849, 5.932, 14.254], [5.443, 3.755, 22.401], [8.031, 2.006, 21.293], [3.262, 7.19, 17.082], [3.016, 5.458, 19.088], [1.666, 3.757, 21.01], [5.575, 5.537, 19.05], [6.243, 3.764, 17.424], [9.443, 7.256, 20.804], [6.916, 0.256, 21.006], [0.775, 6.74, 17.798], [1.496, 8.537, 15.424], [3.806, 1.272, 15.486], [0.191, 3.757, 22.399], [6.94, 8.901, 17.34], [2.78, 5.509, 21.294], [1.335, 5.51, 22.818], [9.447, 0.261, 20.809], [5.849, 7.128, 17.06], [4.194, 7.254, 20.81], [6.588, 2.003, 22.82], [4.163, 0.348, 18.672], [5.454, 9.103, 18.674], [3.069, 2.002, 19.177], [9.439, 0.219, 18.708], [5.323, 0.78, 16.854], [2.98, 10.469, 16.924], [2.056, 5.824, 15.153], [10.039, 1.924, 14.128], [0.191, 7.256, 22.391], [8.267, 8.991, 19.193], [1.662, 7.257, 20.999], [4.146, 9.005, 22.766], [8.03, 9.006, 21.286], [7.085, 5.614, 17.595], [7.085, 9.227, 15.356], [6.914, 7.256, 20.998], [1.337, 9.004, 22.816], [9.651, 7.353, 18.708], [9.395, 9.008, 22.761], [4.144, 5.51, 22.771], [1.991, 2.124, 15.411], [10.387, 0.135, 10.113], [5.431, 4.78, 11.892], [4.018, 9.112, 12.713], [8.434, 7.512, 17.128], [0.187, 5.493, 11.614], [0.402, 3.946, 16.889], [4.266, 7.237, 15.302], [0.25, 2.361, 15.906], [8.621, 7.846, 8.631], [3.464, 3.82, 17.032], [5.582, 1.898, 19.096], [8.112, 2.303, 15.841], [1.517, 1.571, 12.506], [9.543, 3.804, 18.951], [7.09, 2.802, 14.381], [9.053, 8.881, 15.547]]}, "structure_after_r2SCAN": {"cell_angstrom": [10.5, 10.5, 28.0], "elements": "O O Si O O O O Si Si O O Si O O O Si O O Si Si Si O O Si O O O Si O O Si Si O O O O O Si Si O O O Si Si O O Si O O Si O O O O O O O O O Si O Si Si O O O O Si Si O O Si Hf O O O Hf Hf O O O Hf O Hf O Hf Hf O O Hf Hf O O O O Hf O O O O Hf Hf O Hf Hf O O O O O O O O O Hf Hf Hf Hf O O O O O Hf O O Hf O O O O Hf O O O Hf Hf O O O Hf O O O Li O Li O O O Li Ta Li O O O O Li Ta Li", "tags": "1000101110101100011011011111001100111011010100010001010111100101000010001122121211112122222221222112121221121122111212221221111111121222112212211111111111111111", "positions_angstrom": [[9.656, 2.521, 11.506], [0.514, 7.755, 7.975], [7.578, 5.099, 6.013], [5.448, 2.96, 7.368], [10.01, 0.069, 12.123], [6.96, 9.418, 5.796], [8.044, 6.162, 11.535], [8.038, 2.426, 11.341], [2.631, 0.562, 9.487], [1.35, 4.02, 5.429], [0.158, 0.921, 17.143], [0.034, 3.964, 6.413], [1.257, 1.226, 9.755], [7.366, 6.865, 14.006], [3.249, 5.728, 5.659], [6.077, 6.374, 8.267], [7.47, 6.648, 5.44], [7.499, 3.782, 10.617], [10.514, 1.594, 12.529], [3.808, 7.034, 6.423], [6.838, 5.197, 11.01], [7.399, 2.037, 12.801], [5.039, 7.69, 5.595], [4.219, 4.019, 11.259], [9.636, 6.319, 9.461], [7.573, 1.238, 10.379], [5.221, 8.346, 13.738], [8.306, 5.62, 14.335], [6.71, 7.757, 7.7], [0.316, 5.029, 7.605], [7.926, 0.233, 9.181], [3.151, 1.288, 12.266], [4.504, 6.445, 7.797], [2.979, 3.756, 7.5], [10.1, 8.572, 13.883], [3.296, 0.185, 11.035], [7.626, 4.793, 15.582], [4.164, 3.02, 8.324], [9.522, 6.552, 11.076], [9.817, 8.093, 11.397], [4.05, 3.232, 5.176], [1.771, 6.217, 9.682], [5.555, 2.891, 5.761], [9.356, 9.134, 12.585], [9.461, 0.794, 8.607], [3.743, 1.508, 8.733], [9.966, 0.881, 7.078], [8.278, 9.275, 9.596], [0.534, 10.145, 6.765], [2.902, 4.169, 5.909], [2.411, 9.718, 8.505], [6.248, 6.144, 9.82], [6.595, 4.036, 5.249], [8.098, 4.373, 13.32], [0.008, 2.388, 6.801], [3.711, 0.66, 13.665], [7.737, 9.163, 12.777], [2.838, 4.794, 11.561], [2.179, 7.211, 12.334], [0.559, 6.25, 8.616], [9.084, 4.483, 5.848], [6.793, 8.401, 13.902], [1.488, 8.949, 7.419], [4.473, 3.883, 9.662], [8.576, 0.774, 6.268], [6.12, 1.372, 5.586], [6.996, 5.216, 7.549], [7.029, 0.372, 6.522], [1.835, 6.011, 11.313], [2.605, 8.134, 6.533], [6.599, 0.377, 8.147], [6.583, 7.89, 6.076], [2.208, 5.04, 16.898], [3.158, 8.732, 19.016], [6.805, 5.268, 22.707], [1.886, 0.02, 20.901], [4.627, 3.473, 18.63], [2.997, 8.767, 21.183], [8.684, 5.317, 18.926], [9.663, 3.518, 20.702], [5.533, 2.659, 14.804], [1.058, 7.001, 14.05], [8.11, -0.072, 17.298], [7.098, 1.682, 17.593], [4.363, 1.77, 22.671], [2.099, 8.6, 17.161], [0.41, 0.016, 22.288], [4.416, 0.02, 20.707], [9.611, 1.769, 22.662], [3.0, 1.769, 21.192], [8.247, 5.267, 21.179], [9.61, 5.272, 22.658], [6.806, 8.763, 22.707], [8.626, 1.803, 18.999], [1.554, 1.768, 22.715], [5.662, 0.014, 22.292], [4.413, 3.517, 20.708], [0.361, 8.911, 18.172], [4.079, 2.574, 11.934], [7.132, 3.515, 20.9], [4.584, 7.007, 18.578], [5.66, 7.014, 22.285], [9.789, 6.086, 14.6], [5.661, 3.516, 22.293], [8.249, 1.766, 21.185], [3.399, 6.975, 16.942], [3.223, 5.172, 18.904], [1.883, 3.518, 20.902], [5.757, 5.349, 18.958], [6.386, 3.54, 17.42], [9.66, 7.016, 20.696], [7.133, 0.016, 20.898], [0.958, 6.466, 17.686], [1.823, 8.331, 15.238], [3.907, 1.512, 15.562], [0.408, 3.517, 22.29], [7.155, 8.642, 17.29], [2.997, 5.269, 21.185], [1.553, 5.27, 22.709], [9.665, 0.021, 20.7], [5.991, 6.918, 16.996], [4.411, 7.015, 20.701], [6.806, 1.764, 22.711], [4.34, 0.145, 18.555], [5.618, 8.918, 18.534], [3.246, 1.803, 19.072], [9.614, -0.018, 18.591], [5.406, 0.762, 16.781], [3.103, 10.362, 16.856], [2.081, 5.562, 15.014], [10.069, 2.004, 14.035], [0.408, 7.017, 22.282], [8.472, 8.71, 19.07], [1.88, 7.018, 20.89], [4.363, 8.765, 22.657], [8.247, 8.766, 21.177], [7.2, 5.38, 17.521], [7.266, 8.995, 15.339], [7.131, 7.017, 20.89], [1.555, 8.764, 22.707], [9.844, 7.073, 18.592], [9.612, 8.768, 22.653], [4.361, 5.27, 22.663], [1.965, 2.013, 15.344], [10.395, 0.109, 10.106], [5.499, 4.844, 11.88], [3.975, 9.234, 12.754], [8.56, 7.126, 17.033], [0.253, 5.686, 11.754], [0.475, 3.79, 16.897], [4.369, 7.262, 15.161], [0.236, 2.232, 15.863], [8.618, 7.881, 8.627], [3.632, 3.415, 16.833], [5.77, 1.665, 19.078], [8.345, 2.244, 15.884], [1.608, 1.739, 12.454], [9.753, 3.548, 18.841], [7.308, 2.97, 14.457], [9.068, 7.968, 15.328]]}, "run_times": ["melt and quench of 2 cells with the learned potential PET-MAD, 64 runs (160 atoms): 2,686 to 5,239 s each on 4 vCPUs (AMD EPYC, Intel Xeon).", "r²SCAN relaxation, 127 runs (160 atoms): 99 to 911 s each on 16 vCPUs (AMD EPYC, Intel Xeon).", "HSE06 single point, 3 runs (160 atoms): 622 to 738 s each on 16 vCPUs (Intel Xeon)."]}